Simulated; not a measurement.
{"formula": "ThAgAsO", "space_group": "P4/nmm", "property": "band gap under pressure", "method": {"name": "r²SCAN, from cells of slightly less and more volume with the shape and atoms relaxed, at 0 K", "program": "dft", "known_error": "In our tests of r²SCAN on nine mostly stiff crystals without moments, the gap's dE/d ln V was on average 1.0 eV from the measured one and its dE/dP 7 meV per GPa, though a soft crystal's error per GPa can be many times that."}, "notes": ["The remaining notes are on the crystal's structure and ground state.", "The ground state's two gaps alone don't show whether spin–orbit coupling has inverted the bands.", "r²SCAN puts Cu's and Ag's filled d levels too high, so such a compound's gap is typically 0.6 to 1.1 eV too narrow, and can close.", "With spin–orbit coupling a gap in r²SCAN is usually too narrow, unless the bands are inverted, so it needn't be nearer the real one than the gap without."], "caution": "Some of these results are doubtful; see the notes after them.", "structure": {"origin_choice": 2, "cell": {"a": 4.025, "c": 9.055}, "sites": [["Th", "2c", 0.25, 0.25, 0.3523], ["Ag", "2a", 0.75, 0.25, 0], ["As", "2c", 0.25, 0.25, 0.7941], ["O", "2b", 0.75, 0.25, 0.5]], "relaxed_in": "r²SCAN", "starting_structure": "a calculated one from the Open Quantum Materials Database"}, "values": {"gap_slope_with_pressure_meV_per_GPa": -31.9, "gap_slope_with_log_volume_eV": 3.59, "least_direct_gap_slope_with_log_volume_eV": 2.28, "hydrostatic_bulk_modulus_GPa": 112}, "ground_state": {"method": "r²SCAN", "program": "dft", "energy_above_hull_meV_per_atom": 0, "band_gap_eV": 0.21, "band_gap_with_spin_orbit_eV": 0.07, "magnetic_order": "none"}, "notes_on_the_results": {"notes": ["With 1% less and more volume (steps of 0.01 in ln V), and the shape and atoms relaxed, the pressure changes by +1.15 and −1.10 GPa, which is a bulk modulus of 112 GPa. Each 1% of volume changes a by 0.21% and c by 0.57%.", "The r²SCAN gap changes by −36 meV when squeezed and by +35 meV when stretched, so dE/d ln V is 3.59 eV and dE/dP is −31.9 meV per GPa.", "The least direct gap changes by −23 meV when squeezed and by +23 meV when stretched, so its dE/d ln V is 2.28 eV and its dE/dP is −20.3 meV per GPa.", "Spin–orbit coupling more than halves the gap in r²SCAN, so these values, which leave it out, may be far off."]}, "run_times": {"this_property": ["r²SCAN relaxation in a fixed cell, 5 runs (8 atoms, 256 k-points): from 18 s (1 step) to 77 s (3 steps) on 4 vCPUs (Intel Xeon), summing to 3.1 min.", "r²SCAN single point with band energies, 3 runs (8 atoms, 144 k-points): from 20 s to 27 s (both of those: bands at 105 k-points) on 4 vCPUs (Intel Xeon), summing to 67 s.", "Together these used 17 vCPU-minutes."]}}